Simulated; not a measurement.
{"formula": "Tl2VF6", "space_group": "C2/m", "property": "orbital make-up of the electronic states", "method": {"name": "r²SCAN+U (U = 1 eV on V), with Löwdin's projections of the states", "program": "our DFT code", "known_error": "In our tests on eleven compounds of Cr to Ni, VASP's U, which acts on other orbitals than our DFT code's, gave the d states 1 to 9 points more of the valence edge, in one made the lowest empty state another band's, and moved the d states' centre up by up to 0.4 eV and the anion's p down by up to 0.6 in the five where those were compared, while another choice of orbitals often changes a share by 10 to 60% of itself."}, "notes": ["Our DFT code projects the states on free atoms' orbitals, made orthogonal by Löwdin's method, and our own script averages over energy, so counts and shares are approximate.", "A shell's centre is the mean energy of the middle 80% of its filled states, over all its element's atoms, and its marks are the means around their 10% and 90% points. Its count includes its share of the bonds, so a formally empty shell has one too.", "What a shell has below the lowest energy that is counted, as in the 2s bands of N, O and F, is left out, so its count can be short.", "Energies are from the valence-band top, and states are counted down to −12 eV, or −17 for Tl 6s. A shell may have gaps between its marks, so its centre is a mean and needn't be a level. Weight in a distant band can pull a mark far out, and the centre too.", "The U lowers the filled states of the shell that it acts on and raises the empty ones, so these figures depend on its size.", "The shares of the highest filled and the lowest empty state are means over any states that are degenerate with them. Those within 0.3 eV can differ, since a flatter band nearby can outweigh that state.", "The rest of the states lies in shells that aren't named, such as most elements' outer s, or in no orbital, as between the atoms. Most metals' empty p shells aren't projected on, so their neighbours' counts and shares take in part of that weight.", "These states are calculated without spin–orbit coupling, which would split Tl 6p.", "The remaining notes are on the crystal's structure and ground state.", "In our tests on five chlorides and bromides, the gap in r²SCAN with a U was up to 1.5 eV too narrow. We have tested no fluoride, whose gap may be several eV too narrow.", "r²SCAN+U can choose the wrong magnetic order, or give one to a crystal that really has none.", "A U can give moments to a compound with one d electron that really has none, as it does the metal SrVO₃, and VO₂, whose ions really pair."], "caution": "The crystal's structure or ground state is in some doubt; see the notes after the results.", "values": {"filled_shells": {"Tl 6s": {"electrons_per_atom": 1.9, "centre_eV": -2.73, "lower_mark_eV": -5.8, "upper_mark_eV": -1.6}, "Tl 6p": {"electrons_per_atom": 0.4, "centre_eV": -4.51, "lower_mark_eV": -5.9, "upper_mark_eV": -2.5}, "V 3d": {"electrons_per_atom": 2.7, "centre_eV": -4.15, "lower_mark_eV": -6.1, "upper_mark_eV": -0.1}, "F 2p": {"electrons_per_atom": 5.5, "centre_eV": -4.13, "lower_mark_eV": -5.7, "upper_mark_eV": -2.8}}, "shares_within_0.3_eV_of_the_valence_band_top_percent": {"V 3d": 68, "F 2p": 28, "Tl 6s": 2, "Tl 6p": 1, "the rest": 2}, "shares_within_0.3_eV_of_the_conduction_band_bottom_percent": {"V 3d": 79, "F 2p": 18, "Tl 6p": 1, "the rest": 1}, "shares_of_the_highest_filled_state_percent": {"V 3d": 62, "F 2p": 31, "Tl 6s": 4, "Tl 6p": 1, "the rest": 2}, "shares_of_the_lowest_empty_state_percent": {"V 3d": 82, "F 2p": 14, "Tl 6p": 3, "the rest": 1}, "other_spins_edge_below_the_valence_band_top_eV": 1.41, "other_spins_edge_above_the_conduction_band_bottom_eV": 0.78, "top_and_bottom_have_opposite_spins": false}, "structure": {"cell": {"a": 10.049, "b": 5.974, "c": 4.767, "beta": 90}, "sites": [["Tl", "4i", 0.3379, 0, 0.6977], ["V", "2a", 0, 0, 0], ["F", "4i", 0.1429, 0, 0.2314], ["F", "8j", 0.084, 0.2261, 0.7923]], "relaxed_in": "r²SCAN+U (U = 1 eV on V)", "starting_structure": "a calculated one from the Open Quantum Materials Database"}, "ground_state": {"method": "r²SCAN+U", "program": "our DFT code", "energy_above_hull_meV_per_atom": 0, "magnetic_order": "ferromagnetic", "kind_of_order_is_decided_in_this_method": false}, "notes_on_the_results": {"notes": ["The remaining notes are on the crystal's structure and ground state.", "The magnetic order is undecided, since the lowest states are too close to rank with confidence.", "The gap depends on the order: in r²SCAN+U and on the same k-points, another state, with opposed spins and no net moment, has a gap that is 0.10 eV wider.", "The electrons with a U may settle in several states, and this is the lowest that a search found in this cell."]}, "run_times": {"this_property": ["Our DFT code, r²SCAN+U single point with density of states (9 atoms, 150 k-points, 1,452-point k-mesh for the density of states, spin-polarised): 89 s on 16 vCPUs (Intel Xeon)."]}}